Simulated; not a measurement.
{"formula": "Hf4PTe5", "space_group": "C2/m", "property": "relaxed structure and formation energy", "method": {"name": "r²SCAN+rVV10", "program": "dft"}, "notes": ["A learned potential took the relaxation's first steps, and DFT finished it. No distortion of lower symmetry was looked for, except any that an order of spins or orbitals brings, so the crystal may be unstable against one.", "The values with spin–orbit coupling rest on a further run, with no atom moved. All the others leave it out.", "The hull is built from a list of measured and predicted phases of these elements, in the same method. Most of those were relaxed by a learned potential and then loosely by DFT, which in a few left the potential's cell as it was.", "In our tests the cohesive energies of 22 transition metals missed by 0.4 eV per atom on average, and a compound carries its elements' errors in proportion.", "The states at the Fermi level are averaged over about 0.1 eV.", "A label such as Hf1 counts that element's sites, in the structure's order.", "The formation energy is relative to hcp Hf, black P (measured enthalpies usually start from red P or else from white P, which lies higher) and trigonal Te.", "Our list of phases has no other structure of this formula, so none was compared."], "values": {"formation_energy_eV_per_atom": -1.039, "energy_above_hull_meV_per_atom": 28, "cohesive_energy_eV_per_atom": 5.32, "band_gap_eV": 0.0, "states_at_fermi_level_per_eV_per_atom": 0.27, "unenhanced_sommerfeld_coefficient_mJ_per_K2_per_mol_of_atoms": 0.63, "density_g_per_cm3": 8.87, "volume_Å3_per_atom": 25.9, "magnetic_order": "none", "formation_energy_with_spin_orbit_eV_per_atom": -1.035, "band_gap_with_spin_orbit_eV": 0.0, "states_at_fermi_level_with_spin_orbit_per_eV_per_atom": 0.27, "dimensions_of_bonding": 3, "is_polar": false, "nearest_neighbours_Å": {"Hf–P": 2.52, "Hf–Te": 2.84}, "neighbours": {"Hf1": "1 P at 2.52 Å, 5 Te (2 at 2.84, 2 at 2.88 and 1 at 3.05 Å) and 4 Hf at 3.61 Å [HfPTe₅ octahedron, angles 81 to 97°]", "Hf2": "2 P at 2.59 Å (96° apart), 4 Te (1 at 2.85, 1 at 2.91 and 2 at 2.96 Å) and 5 Hf (1 at 3.46 and 4 at 3.61 Å) [HfP₂Te₄ octahedron, angles 81 to 96°]", "P": "6 Hf (2 at 2.52 and 4 at 2.59 Å)", "Te1": "4 Hf at 2.96 Å", "Te2": "4 Hf (2 at 2.88, 1 at 2.91 and 1 at 3.05 Å)", "Te3": "3 Hf (2 at 2.84 and 1 at 2.85 Å)"}, "lowest_mixture_of_other_formulas": [{"formula": "Hf3PTe3", "space_group": "I4_132", "share_of_atoms": 0.7, "formation_energy_eV_per_atom": -1.104, "structure_is_by_analogy": true}, {"formula": "HfTe2", "space_group": "P-3m1", "share_of_atoms": 0.3, "formation_energy_eV_per_atom": -0.981, "structure_is_from": "the Materials Project"}], "energy_above_that_mixture_meV_per_atom": 28}, "structure": {"cell": {"a": 17.335, "b": 3.843, "c": 7.963, "beta": 102.46}, "sites": [["Hf", "4i", 0.149, 0, 0.0723], ["Hf", "4i", 0.4992, 0, 0.2169], ["P", "2a", 0, 0, 0], ["Te", "2c", 0, 0, 0.5], ["Te", "4i", 0.3287, 0, 0.1827], ["Te", "4i", 0.334, 0, 0.6589]], "relaxed_in": "r²SCAN+rVV10", "before_relaxation": {"source": "a calculated one from the Alexandria database", "space_group": "C2/m", "cell": {"a": 17.452, "b": 3.84, "c": 8.042, "beta": 102.22}, "sites": [["Hf", "4i", 0.1481, 0, 0.0697], ["Hf", "4i", 0.4988, 0, 0.2154], ["P", "2a", 0, 0, 0], ["Te", "2c", 0, 0, 0.5], ["Te", "4i", 0.328, 0, 0.1848], ["Te", "4i", 0.3347, 0, 0.6607]]}}, "notes_on_the_results": {"notes": ["Through its 1 P and 5 Te, Hf1 shares edges with 8 Hf, and corners with 2 Hf (Hf–P/Te–Hf 169 to 180°). Through its 2 P and 4 Te, Hf2 shares edges with 8 Hf, and corners with 5 Hf (Hf–P/Te–Hf 169 to 180°).", "No lower state came from starting with parallel spins."], "on_the_method": {"known_error": "On compounds with a large volume per atom in our tests, it missed measured formation enthalpies by 0.06 eV per atom and volumes by 1.7% on average. Its competing phases and elements may have used any of our builds. Put on one zero, their energies agreed within 0.13 meV per atom in nine of ten, but about one magnetic run in fifty ended in another state."}}, "run_times": {"relaxation_and_ground_state": ["The learned potential PET-MAD, first guess at the structure, which DFT may not use (10 atoms): 15 s on 4 vCPUs (AMD EPYC).", "r²SCAN+rVV10 single point, 2 runs (10 atoms): 15 s (144 k-points, light settings) and 25 s (36 k-points, spin-polarised) on 4 vCPUs (AMD EPYC).", "r²SCAN+rVV10 single point, 3 runs (10 atoms): from 11 s (144 k-points, spin-polarised, light settings) to 17 s (405 k-points) on 16 vCPUs (AMD EPYC), summing to 41 s.", "r²SCAN+rVV10 relaxation, 2 runs (10 atoms): 16 s (160 k-points, 6 steps) and 24 s (405 k-points, 5 steps) on 16 vCPUs (AMD EPYC).", "r²SCAN+rVV10 single point with band energies (10 atoms, 200 k-points, bands at 282 k-points): 19 s on 16 vCPUs (AMD EPYC).", "r²SCAN+rVV10 single point with density of states (10 atoms, 80 k-points, 640-point k-mesh for the density of states): 15 s on 16 vCPUs (AMD EPYC).", "r²SCAN+rVV10+SOC single point with density of states (10 atoms, 80 k-points, 640-point k-mesh for the density of states): 49 s on 16 vCPUs (AMD EPYC).", "Together these used 47 vCPU-minutes."]}}